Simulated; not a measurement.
{"material": "amorphous SiO₂/largely crystalline HfO₂ with an oxide layer of 50% Al and 50% Po", "family": "dipole layers between amorphous silica and largely crystalline hafnia", "design": {"dopant": "Al", "codopant": "Po", "share": 50}, "added_cations_1e14_per_cm2": {"Al": 3.63, "Po": 3.63}, "method": "Learned potentials made this structure. NEP89 quenched the two films, and PET-MAD relaxed them, and then, with every mass set to 25 u, melted the middle of the stack at 5000 K, held it at 3200 K for 4.5 ps, cooled it to 1400 K in 9 ps and then to 100 K, and relaxed it. r²SCAN at 500 eV (PAW, Γ point, dipole correction) then relaxed it for up to 12 steps, towards 0.12 eV/Å. Atoms tagged 0 stayed where the potentials put them, and those tagged 2 moved as one body. The undoped stacks' and crystalline oxides' values were calculated beforehand in the DFT code, with the same PAW files. A threshold shift is the vacuum step of a blank, which is the same stack with a layer of HfO₂, less this stack's.", "check_against_measurements": "This method missed its check: for six elements, differences between mean shifts were 0.32 V off, where 0.25 was allowed and predicting no change gives 0.44. That supports a large change's direction, and not its size. The other quantities are unchecked. Measured with Al alone, in other stacks: +40 mV for each 10¹⁴/cm² (Suarez-Segovia et al., IEEE Electron Device Letters), and +0.12 V for 0.56 nm of its oxide (Zheng et al., IEEE Transactions on Electron Devices, 2022). No measured shift was compared for Po.", "limits": "There is no silicon channel, gate metal or fixed charge, and the layer was put at the interface by hand. The potentials have no explicit long-range electrostatics. PET-MAD's energies favour large dipoles more than r²SCAN's do, so it probably exaggerates differences between layers. The slab's free faces can set its gap. The melt's height is fixed by an assumed volume for each oxide, which the added thickness mostly repeats.", "note": "This is one small glass. Its step scatters from glass to glass by 0.6 to 1.2 V, depending on the layer, so only the mean of many is a prediction. A state's shares are as the DFT code divides it among the atoms, and another division would give other shares.", "zero_of_the_shifts": "The blank only adds HfO₂ to HfO₂, which should shift nothing, yet its vacuum step lies 0.26 ± 0.05 V from that of the stack with no layer, for an unknown cause. So the zero of these shifts is unsure by about that much, and those from the blank were mostly more negative than the measured ones.", "threshold_shift_of_all_cells_V": {"mean": -0.625, "standard_error": 0.078, "cells": 123, "mean_from_the_stack_with_no_layer": -0.358}, "r2SCAN": {"vacuum_step_hafnia_less_silica_eV": -1.128, "slab_gap_eV": 3.416, "highest_filled_state_shares": {"Si": 0.0, "O": 0.93, "Hf": 0.05, "Al": 0.01, "Po": 0.0}, "lowest_empty_state_shares": {"Si": 0.02, "O": 0.48, "Hf": 0.01, "Al": 0.01, "Po": 0.49}, "threshold_shift_V": 0.277, "largest_force_left_eV_per_angstrom": 0.099, "dopants": {"Al": {"effective_coordination_number": 4.12, "oxygen_bond_angstrom": 1.77, "share_of_its_oxygens_on_Si": 0.41, "share_of_its_oxygens_on_Hf": 0.53}, "Po": {"effective_coordination_number": 3.47, "oxygen_bond_angstrom": 2.078, "share_of_its_oxygens_on_Si": 0.38, "share_of_its_oxygens_on_Hf": 0.54}}, "Si_O_Si_bridges": 41, "oxygens_on_one_Si": 14, "O_O_bonds": 0}, "structure_from_the_learned_potentials": {"cell_angstrom": [10.5, 10.5, 29.0], "elements": "Si O Si O O O O O O Si O O O O Si Si O Si O Si O O O O Si O Si Si O O Si O O Si Si Si O O O Si O Si O O O Si Si Si Si O O O O O O O O O O O Si Si O O Si O O Si O O O O O O O Hf Hf O O Hf O O O Hf O O Hf O Hf O O Hf O Hf O O Hf Hf O O Hf O O Hf O O O O Hf Hf Hf O O O O O Hf O Hf O O O O O O O O Hf Hf O O O Hf Hf Hf O O O O O O Hf Hf O O O Al O O Al O O O O O Po Al O Po Po O O O Al O Po", "tags": "0001010000110101000111100111100111110110010100100001100100011101111000111121211111212121212121111122121121212222111221222221121112212212122212221111111111111111111111", "positions_angstrom": [[9.522, 5.212, 6.415], [1.116, 10.161, 7.625], [8.882, 2.516, 6.408], [2.395, 9.289, 11.794], [2.77, 6.05, 5.582], [10.164, 3.81, 14.381], [8.828, 3.955, 5.631], [6.67, 3.954, 8.981], [2.35, 8.626, 5.7], [1.227, 9.735, 6.036], [0.871, 7.967, 13.566], [0.258, 5.484, 11.921], [7.623, 1.512, 6.141], [4.784, 8.169, 10.182], [9.323, 7.994, 6.355], [3.409, 4.503, 9.157], [2.025, 3.406, 5.32], [4.542, 7.228, 8.865], [2.175, 1.933, 7.371], [2.968, 0.205, 11.288], [8.722, 1.128, 10.408], [0.5, 1.75, 9.327], [4.524, 2.699, 12.809], [5.944, 7.46, 8.047], [6.15, 8.318, 6.667], [4.585, 0.351, 11.495], [1.526, 6.023, 10.999], [10.094, 7.75, 9.435], [2.679, 0.394, 9.683], [8.635, 5.38, 7.782], [1.447, 2.0, 5.913], [7.167, 9.402, 10.474], [6.239, 2.23, 10.955], [6.752, 8.19, 16.846], [9.859, 2.32, 10.382], [2.937, 2.468, 13.292], [1.71, 0.561, 5.193], [4.223, 3.146, 9.517], [6.822, 6.867, 11.393], [3.375, 7.465, 6.151], [9.518, 6.581, 5.572], [5.493, 1.479, 12.226], [7.717, 8.217, 6.247], [4.424, 5.731, 9.431], [3.365, 7.484, 7.776], [2.111, 4.739, 6.296], [2.365, 8.085, 12.889], [8.258, 4.146, 8.758], [6.875, 0.624, 7.307], [3.033, 4.495, 7.592], [9.944, 7.774, 7.861], [1.179, 6.312, 16.331], [2.365, 1.336, 12.264], [5.924, 9.937, 6.759], [8.842, 2.826, 8.006], [9.021, 6.699, 10.063], [4.935, 7.755, 5.695], [0.576, 4.932, 6.794], [10.242, 9.147, 5.666], [9.729, 9.25, 9.958], [8.404, 10.198, 9.754], [5.78, 2.666, 9.442], [5.98, 1.523, 8.299], [1.024, 7.212, 9.98], [6.093, 8.364, 11.167], [9.124, 3.815, 10.097], [10.431, 2.564, 11.831], [1.67, 0.915, 8.523], [10.326, 1.927, 6.036], [8.086, 10.448, 8.152], [2.132, 4.784, 10.128], [2.598, 6.717, 11.986], [7.96, 0.471, 16.127], [6.547, 9.417, 18.006], [1.397, 4.721, 23.803], [1.415, 10.361, 18.356], [8.402, 6.166, 22.273], [10.369, 9.022, 17.983], [1.68, 10.349, 16.365], [10.159, 7.731, 19.664], [3.256, 9.424, 18.308], [1.463, 1.212, 20.101], [6.645, 2.33, 21.797], [10.106, 2.333, 19.696], [1.39, 2.277, 23.74], [3.098, 1.43, 17.959], [3.146, 3.573, 23.379], [1.526, 6.409, 20.091], [6.647, 3.58, 23.383], [1.15, 3.675, 19.275], [4.9, 9.971, 23.799], [3.052, 2.705, 19.54], [10.144, 7.573, 21.782], [3.199, 7.971, 19.732], [10.136, 1.072, 18.133], [3.266, 6.678, 18.197], [8.636, 10.157, 17.947], [4.892, 0.098, 18.509], [6.65, 10.3, 21.986], [8.403, 9.978, 23.797], [6.71, 2.756, 19.651], [3.15, 5.044, 21.987], [3.242, 4.186, 18.014], [6.682, 7.913, 19.741], [10.147, 10.299, 21.976], [4.812, 3.747, 19.918], [3.145, 2.323, 21.792], [1.375, 8.922, 19.926], [4.9, 0.914, 22.277], [10.15, 8.827, 23.365], [1.398, 0.911, 22.265], [10.139, 2.327, 21.786], [4.802, 1.25, 20.134], [8.666, 3.697, 19.656], [8.204, 6.404, 20.069], [8.398, 2.285, 23.749], [4.9, 6.162, 22.276], [5.015, 9.044, 19.998], [3.151, 8.825, 23.37], [6.66, 7.578, 21.791], [3.154, 7.571, 21.787], [3.152, 10.296, 21.979], [4.894, 4.723, 23.807], [5.887, 8.391, 15.57], [4.765, 0.362, 16.28], [1.4, 7.53, 23.735], [6.854, 3.882, 14.483], [1.572, 5.482, 18.206], [8.688, 4.752, 15.059], [8.41, 7.534, 23.748], [6.649, 5.05, 21.994], [8.769, 4.578, 16.945], [8.398, 0.918, 22.271], [1.399, 6.157, 22.269], [4.88, 5.296, 18.555], [4.893, 2.28, 23.753], [8.306, 1.201, 20.081], [4.905, 7.531, 23.746], [8.399, 4.728, 23.804], [10.149, 5.044, 21.983], [4.974, 6.478, 20.171], [6.655, 8.828, 23.375], [10.145, 3.574, 23.375], [1.401, 9.971, 23.79], [5.552, 6.236, 14.111], [8.354, 8.346, 16.761], [5.15, 7.974, 14.077], [3.02, 1.961, 14.807], [6.296, 6.964, 17.862], [0.435, 3.854, 12.844], [6.383, 1.0, 13.484], [8.174, 5.094, 12.76], [5.778, 8.758, 12.669], [2.156, 3.829, 13.081], [3.444, 8.214, 14.04], [8.879, 6.871, 12.107], [8.476, 5.141, 18.611], [6.708, 4.495, 18.489], [0.155, 7.853, 15.559], [6.054, 4.826, 12.848], [9.222, 6.676, 14.649], [6.342, 1.642, 18.046], [10.086, 6.114, 18.488], [3.035, 0.895, 16.135], [8.452, 8.952, 19.682], [6.375, 1.557, 15.608]]}, "structure_after_r2SCAN": {"cell_angstrom": [10.5, 10.5, 29.0], "elements": "Si O Si O O O O O O Si O O O O Si Si O Si O Si O O O O Si O Si Si O O Si O O Si Si Si O O O Si O Si O O O Si Si Si Si O O O O O O O O O O O Si Si O O Si O O Si O O O O O O O Hf Hf O O Hf O O O Hf O O Hf O Hf O O Hf O Hf O O Hf Hf O O Hf O O Hf O O O O Hf Hf Hf O O O O O Hf O Hf O O O O O O O O Hf Hf O O O Hf Hf Hf O O O O O O Hf Hf O O O Al O O Al O O O O O Po Al O Po Po O O O Al O Po", "tags": "0001010000110101000111100111100111110110010100100001100100011101111000111121211111212121212121111122121121212222111221222221121112212212122212221111111111111111111111", "positions_angstrom": [[9.522, 5.212, 6.415], [1.116, 10.161, 7.625], [8.882, 2.516, 6.408], [2.297, 9.381, 11.73], [2.77, 6.05, 5.582], [10.046, 3.922, 14.3], [8.828, 3.955, 5.631], [6.67, 3.954, 8.981], [2.35, 8.626, 5.7], [1.227, 9.735, 6.036], [0.626, 8.106, 13.388], [0.173, 5.542, 11.871], [7.623, 1.512, 6.141], [4.707, 8.241, 10.123], [9.323, 7.994, 6.355], [3.392, 4.525, 9.157], [2.025, 3.406, 5.32], [4.542, 7.228, 8.865], [2.175, 1.933, 7.371], [2.928, 0.269, 11.245], [8.706, 1.142, 10.414], [0.498, 1.735, 9.341], [4.458, 2.841, 12.654], [5.944, 7.46, 8.047], [6.15, 8.318, 6.667], [4.534, 0.436, 11.439], [1.467, 6.054, 10.984], [10.034, 7.748, 9.428], [2.712, 0.42, 9.637], [8.635, 5.38, 7.782], [1.447, 2.0, 5.913], [7.078, 9.51, 10.477], [6.241, 2.273, 10.921], [6.552, 8.368, 16.648], [9.851, 2.322, 10.379], [2.876, 2.614, 13.153], [1.71, 0.561, 5.193], [4.209, 3.165, 9.506], [6.75, 7.004, 11.358], [3.375, 7.465, 6.151], [9.518, 6.581, 5.572], [5.427, 1.57, 12.16], [7.717, 8.217, 6.247], [4.427, 5.74, 9.455], [3.365, 7.484, 7.776], [2.111, 4.739, 6.296], [2.164, 8.181, 12.823], [8.258, 4.146, 8.758], [6.875, 0.624, 7.307], [3.033, 4.495, 7.592], [9.944, 7.774, 7.861], [0.908, 6.558, 16.138], [2.323, 1.441, 12.171], [5.924, 9.937, 6.759], [8.842, 2.826, 8.006], [8.956, 6.698, 10.036], [4.935, 7.755, 5.695], [0.576, 4.932, 6.794], [10.242, 9.147, 5.666], [9.643, 9.228, 9.992], [8.361, 10.223, 9.759], [5.763, 2.68, 9.414], [5.98, 1.523, 8.299], [0.968, 7.23, 9.957], [5.987, 8.467, 11.13], [9.13, 3.819, 10.089], [10.405, 2.579, 11.833], [1.67, 0.915, 8.523], [10.326, 1.927, 6.036], [8.086, 10.448, 8.152], [2.114, 4.826, 10.118], [2.499, 6.8, 11.974], [7.736, 0.723, 15.972], [6.324, 9.617, 17.773], [1.134, 4.955, 23.563], [1.171, 10.574, 18.125], [8.139, 6.4, 22.033], [10.137, 9.231, 17.728], [1.446, 10.545, 16.124], [9.917, 7.949, 19.429], [3.007, 9.618, 18.068], [1.214, 1.434, 19.856], [6.382, 2.564, 21.557], [9.864, 2.562, 19.461], [1.128, 2.512, 23.501], [2.874, 1.623, 17.724], [2.883, 3.807, 23.14], [1.274, 6.632, 19.846], [6.384, 3.814, 23.144], [0.886, 3.885, 19.03], [4.637, 10.206, 23.56], [2.815, 2.904, 19.318], [9.881, 7.807, 21.542], [2.951, 8.172, 19.492], [9.908, 1.292, 17.898], [3.021, 6.871, 17.965], [8.406, 10.4, 17.758], [4.645, 0.279, 18.301], [6.387, 10.534, 21.747], [8.14, 10.212, 23.558], [6.46, 2.975, 19.434], [2.887, 5.278, 21.748], [2.996, 4.375, 17.807], [6.442, 8.133, 19.527], [9.884, 10.533, 21.736], [4.564, 3.966, 19.713], [2.882, 2.557, 21.552], [1.123, 9.141, 19.683], [4.637, 1.149, 22.038], [9.887, 9.061, 23.126], [1.135, 1.146, 22.025], [9.876, 2.561, 21.546], [4.521, 1.471, 19.9], [8.414, 3.916, 19.455], [7.941, 6.618, 19.837], [8.135, 2.519, 23.509], [4.637, 6.397, 22.036], [4.769, 9.261, 19.762], [2.888, 9.06, 23.13], [6.397, 7.812, 21.551], [2.891, 7.806, 21.547], [2.889, 10.53, 21.739], [4.631, 4.958, 23.568], [5.69, 8.48, 15.368], [4.563, 0.477, 16.094], [1.137, 7.764, 23.496], [6.67, 4.013, 14.31], [1.327, 5.678, 17.99], [8.519, 4.856, 14.88], [8.147, 7.768, 23.508], [6.386, 5.285, 21.754], [8.521, 4.754, 16.761], [8.135, 1.153, 22.031], [1.136, 6.392, 22.029], [4.631, 5.49, 18.352], [4.63, 2.515, 23.514], [8.05, 1.407, 19.805], [4.642, 7.765, 23.506], [8.136, 4.962, 23.565], [9.886, 5.279, 21.744], [4.717, 6.708, 19.937], [6.392, 9.062, 23.136], [9.882, 3.808, 23.136], [1.138, 10.206, 23.551], [5.213, 6.276, 13.843], [8.145, 8.557, 16.531], [4.877, 8.022, 13.946], [2.983, 2.158, 14.677], [6.098, 7.156, 17.671], [0.346, 3.938, 12.782], [6.262, 1.109, 13.443], [8.065, 5.201, 12.616], [5.557, 8.853, 12.598], [2.078, 3.963, 12.957], [3.184, 8.333, 14.028], [8.802, 6.97, 12.045], [8.219, 5.36, 18.412], [6.46, 4.693, 18.269], [-0.128, 8.068, 15.4], [5.945, 4.94, 12.644], [8.996, 6.811, 14.498], [6.064, 1.856, 17.829], [9.827, 6.327, 18.27], [2.847, 1.031, 15.948], [8.218, 9.165, 19.455], [6.125, 1.746, 15.489]]}, "run_times": ["melt and quench of 2 cells with the learned potential PET-MAD, 64 runs (166 atoms): 2,505 to 5,119 s each on 4 vCPUs (AMD EPYC, Intel Xeon).", "r²SCAN relaxation, 127 runs (166 atoms): 404 to 3,787 s each on 16 vCPUs (AMD EPYC, Intel Xeon).", "HSE06 single point, 4 runs (166 atoms): 652 to 1,815 s each on 16 vCPUs (AMD EPYC, Intel Xeon)."]}